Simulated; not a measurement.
{"formula": "Ca2BiSbO6", "space_group": "R-3", "property": "refractive index and optical absorption", "method": {"name": "r²SCAN by independent particles, moved to HSE06's gap, without excitons, local fields, phonons or spin–orbit coupling", "program": "dft", "known_error": "In our tests on 54 crystals with direct gaps over 1.2 eV, it missed the refractive index measured below the gap by 3% on average, while Abbe numbers were about a quarter too high, and absorption near the edge was often only half the measured."}, "notes": ["The onsets share the error of HSE06's gap. In our tests on 56 compounds of Tl, Pb or Bi, HSE06 without spin–orbit coupling missed the measured gap by 0.5 eV on average, and was usually too wide.", "Coordinates of k are in the reciprocal axes of the conventional cell.", "The remaining notes are on the crystal's structure and ground state.", "With spin–orbit coupling a gap in r²SCAN is usually too narrow, so it needn't be nearer the real one than the gap without."], "caution": "Some of these results are doubtful; see the notes after them.", "values": {"refractive_index_at_long_wavelengths": 2.08, "electronic_permittivity": 4.32, "refractive_index_at_589_nm": 2.15, "refractive_index_at_589_nm_by_polarisation": {"across c": 2.18, "along c": 2.09}, "birefringence_at_long_wavelengths": 0.081, "birefringence_at_589_nm": 0.089, "abbe_number": 21, "onset_of_direct_absorption_at_1_per_μm_eV": 4.23, "onset_above_band_gap_eV": 0.47, "onset_of_direct_absorption_at_10_per_μm_eV": 4.27, "direct_absorption_at_589_nm_per_μm": 0, "efficiency_of_an_ideal_solar_cell_0.5_μm_thick_by_direct_absorption_percent": 0.0}, "structure": {"cell": {"a": 5.875, "c": 14.126}, "sites": [["Ca", "6c", 0, 0, 0.2755], ["Bi", "3a", 0, 0, 0], ["Sb", "3b", 0, 0, 0.5], ["O", "18f", 0.0304, 0.287, 0.5842]], "relaxed_in": "r²SCAN", "starting_structure": "a calculated one from the Alexandria database"}, "ground_state": {"method": "r²SCAN", "program": "dft", "energy_above_hull_meV_per_atom": 56, "magnetic_order": "none"}, "notes_on_the_results": {"notes": ["Every transition is moved up by 0.71 eV, which makes the least direct gap 4.23 eV, as in HSE06. The band gap in HSE06 is 3.76 eV, and without phonons nothing is absorbed between the two.", "The transition across r²SCAN's least direct gap, at the zone-boundary point k = (0.5, 0, 0.5), is allowed: its Kane energy 2|p|²/m is 2.20 eV, as a mean over polarisations (3.0 across c and 0.55 along c).", "Up to 11 eV, the mean ε₂, smoothed by 0.1 eV, has peaks of 4.4 at 4.6 eV, 6.2 at 6.1 eV, 4.2 at 7.7 eV and 4.5 at 9.5 eV.", "Spin–orbit coupling, which is left out, narrows the least direct gap by 0.36 eV, and may move the onsets by as much.", "The remaining notes are on the crystal's structure and ground state.", "Without spin–orbit coupling, a wide gap in r²SCAN of an oxide of Bi is typically within about 10% of the measured edge of absorption."]}, "run_times": {"this_property": ["HSE06 single point with band energies (10 atoms, 50 k-points, bands at 3 k-points): 13 s on 16 vCPUs (AMD EPYC).", "r²SCAN single point with independent-particle optics (10 atoms, 5×5×5 k-mesh, 84 bands, k·p interpolation between the k-points): 21 s on 4 vCPUs (Intel Xeon).", "r²SCAN single point with independent-particle optics (10 atoms, 5×5×5 k-mesh, 1 k-point for the optics, 28 empty bands): 9 s on 4 vCPUs (Intel Xeon).", "Together these used 5.5 vCPU-minutes."]}}